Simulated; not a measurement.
{"formula": "LuRhIn", "space_group": "Pnma", "property": "optical response and colour of a metal", "method": {"name": "r²SCAN", "program": "dft", "known_error": "In our tests on 21 metals, its reflectance near 633 nm missed the measured one by 4 percentage points in the median, but by 19 to 28 in copper, TiN and AuAl₂, and in an earlier test by 38 in VN."}, "notes": ["The spectrum is that of independent particles, without local fields or spin–orbit coupling. The free electrons' damping isn't calculated, but taken as 0.1 eV. The transitions between bands are smeared by 0.1 eV, and their lifetimes, which would smooth peaks and dips, are left out.", "A reflectance is a flat surface's at normal incidence, and the colour is that of its mirror reflection in daylight. They and ε are means over polarisations. The film is free-standing and has that mean ε, and the sunlight is AM1.5G. The sphere is far smaller than the wavelength, and a value for a range is a mean over photon energy. The dip is the lowest clear local minimum from 390 to 750 nm, and its place is only rough.", "The lowest plasmon is taken as the first energy at which ε₁ rises through zero with an ε₂ under 2, or under 5 if that zero is sharp. The strongest peak of energy loss can lie far higher. Over 8 eV ε₁ often grazes zero, so the plasmon can be many eV wide, and another zero could have counted. Its energy hasn't been tested against measurement."], "values": {"unscreened_plasma_energy_of_free_electrons_eV": 3.91, "least_unscreened_plasma_energy_over_polarisations_eV": 2.73, "polarisation_of_plasmon_and_onset": "along b", "lowest_plasmon_eV": 13.72, "interband_onset_eV": null, "reflectance_percent": {"450 nm": 58, "550 nm": 50, "633 nm": 52, "650 nm": 52}, "permittivity_at_633_nm": {"ε1": 0.4, "ε2": 16}, "dip_in_reflectance": {"wavelength_nm": 560, "reflectance_percent": 50}, "interband_ε2": {"0.5 eV": 65, "0.75 eV": 46, "1 eV": 33, "1.25 eV": 27, "1.5 eV": 24, "2 eV": 16, "3 eV": 15, "5 eV": 6.4}, "colour_CIELAB": {"L*": 77, "a*": 2, "b*": -6, "C*": 6}, "sunlight_absorbed_by_an_opaque_piece_percent": 41, "daylight_through_a_10_nm_film_percent": 25, "width_of_hyperbolic_range_eV": 0.0, "absorption_of_a_small_sphere_in_water_um2_per_um3": {"400 to 700 nm": 14, "700 to 1350 nm": 5.4}, "mean_interband_ε2_from_800_to_2500_nm": 37}, "structure": {"cell": {"a": 6.869, "b": 4.21, "c": 8.409}, "sites": [["Lu", "4c", 0.0372, 0.25, 0.1748], ["Rh", "4c", 0.2438, 0.25, 0.87], ["In", "4c", 0.1428, 0.25, 0.5599]], "relaxed_in": "r²SCAN", "starting_structure": "a measured one from the Crystallography Open Database"}, "ground_state": {"method": "r²SCAN", "program": "dft", "energy_above_hull_meV_per_atom": 7, "magnetic_order": "none"}, "notes_on_the_results": {"notes": ["The free electrons' plasma energy is 3.91 eV (3.9 along a, 4.8 along b and 2.7 along c). The plasmon is given for light polarised along b, where the crystal conducts best. That polarisation's ε₁ first rises through zero at 2.29 eV, but with an ε₂ of 16 that is too damped to count as a plasmon. The lowest zero that is sharp, or has little loss, is the plasmon at 13.72 eV.", "Up to 8 eV, the mean ε₂ of the transitions between bands has a local peak of 21 at 2.6 eV. For light polarised along b, the ε₂ of the transitions between bands is already over 1 at 0.3 eV, the lowest energy that is looked at, so no onset is given. A clear window, in which it stays under 1 just above the plasmon, is looked for only where the plasmon lies under 5 eV.", "At 633 nm, by axis, ε is −4.4 + 17i along a, −3.4 + 16i along b and 9.0 + 15i along c. Depending on the polarisation, it reflects 57% along a, 55% along b and 43% along c, a contrast of 13 points by the unrounded values.", "The absorption of a small sphere of it in water has no strong, clear peak between 0.5 and 5 eV, but rises to 73 μm² per μm³ by 5 eV. The sphere's plasmon needs ε₁ near −3.5 and a small ε₂.", "From 1.02 eV to 2.28 eV, ε₁ is negative for one polarisation and positive for another, and that is the widest of several such stretches. But to count as hyperbolic it has to be larger in size than ε₂ in both, and no such range is 0.05 eV wide. Within that stretch it comes nearest at 1.81 eV, where ε is −5.5 + 19i along a, −6.5 + 17i along b and 5.4 + 15i along c."]}, "run_times": {"this_property": ["r²SCAN single point with independent-particle optics (12 atoms, 240 k-points, 120-point k-mesh for the optics, 222 bands, k·p interpolation between the k-points): 3.0 min on 4 vCPUs (AMD EPYC)."]}}